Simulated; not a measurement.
{"formula": "Sr3CaMnO6", "space_group": "R-3c", "property": "surface energy and band edges", "of": {"face": "(1 1 -2 0)", "termination": "2 Sr, with 2 O at 0.19 Å beneath it as cut"}, "method": {"name": "r²SCAN+U (U = 1.7 eV on Mn) on a slab, with HSE06 for the band edges that are marked so", "program": "dft", "known_error": "Magnets with a gap are untested, and on ten faces of other crystals ionisation energies were on average 0.8 eV too low in r²SCAN and 0.4 eV off in HSE06, and up to 1.7 and 1.1 too low. No slab in those tests had a U."}, "notes": ["The slab was started in the crystal's magnetic order, and no other was tried at the face.", "The band edges are the crystal's own, and leave out the face's states in the gap.", "The moments are sizes, for each element's outermost atoms, however deep those lie. Each is within a sphere whose radius is about 0.4 of its atom's shortest bond, so a change in that bond at the face changes the value by that alone.", "The cut breaks 25.3 Sr–O (2.58 to 2.72 Å) bonds per nm², for the two new faces together.", "With a U, the d or f electrons at a face may have several states, and no other was sought.", "The slab is bare and stoichiometric. A learned potential (PET-OMat) chose its cut and starting positions, from which r²SCAN+U relaxed it, with its middle held. A reconstruction may have been missed.", "The remaining notes are on the crystal's structure and ground state.", "In our tests on oxides, the gap in r²SCAN with a U missed measured ones by 0.5 eV on average, and was about as often too wide as too narrow.", "r²SCAN+U can choose the wrong magnetic order, or give one to a crystal that really has none."], "caution": "Some of these results are doubtful; see the notes after them.", "structure": {"cell": {"a": 9.634, "c": 11.371}, "sites": [["Sr", "18e", 0.3643, 0, 0.25], ["Ca", "6a", 0, 0, 0.25], ["Mn", "6b", 0, 0, 0], ["O", "36f", 0.0217, 0.1733, 0.3988]], "relaxed_in": "r²SCAN+U (U = 1.7 eV on Mn)", "starting_structure": "a guess, made by putting other elements into another crystal's structure, and relaxing or resizing it with learned potentials", "slab": {"atoms": 110, "thickness_A": 24.1, "surface_cell": {"a": 6.73, "b": 9.4, "gamma": 92.0}}}, "values": {"surface_energy_J_per_m2": 1.04, "ionisation_energy_eV": 3.84, "electron_affinity_eV": 0.9, "ionisation_energy_hse06_eV": 4.49, "electron_affinity_hse06_eV": 0.4, "gap_at_face_eV": 2.72, "empty_surface_states_below_conduction_bottom_eV": 0.22, "tensile_surface_stress_averaged_over_directions_N_per_m": 0.9, "outer_atoms_move_out_from_slab_middle_A": {"Sr": -0.2}, "moment_within_spheres_of_topmost_atoms_μB": {"Mn": 2.63}, "their_moment_within_spheres_in_the_crystal_μB": {"Mn": 2.67}}, "ground_state": {"method": "r²SCAN+U", "program": "dft", "energy_above_hull_meV_per_atom": 0, "magnetic_order": "antiferromagnetic"}, "notes_on_the_results": {"notes": ["The lowest of the face's empty states lies only 1.12 eV under the vacuum level, and so may reach well outside the face."]}, "run_times": {"this_property": ["The learned potential PET-OMat, first guess at the structure, which DFT may not use (22 atoms): 6 s on 4 vCPUs (AMD EPYC).", "The learned potential PET-OMat, screening and relaxations of candidate slabs, 4 runs: from 63 s (at most 96 atoms, 1 face) to 3.4 min (at most 96 atoms, 10 faces) on 16 vCPUs (AMD EPYC), summing to 7.1 min.", "r²SCAN+U relaxation in a fixed cell, 6 runs (spin-polarised, cell with vacuum): from 78 s (66 atoms, 6 k-points, 5 steps) to 4.4 min (110 atoms, 6 k-points, 5 steps) on 16 vCPUs (Intel Xeon), summing to 14 min.", "r²SCAN+U single point, 15 runs (spin-polarised): from 12 s (22 atoms, 54 k-points) to 27 min (66 atoms, 81 k-points, cell with vacuum) on 16 vCPUs (Intel Xeon), summing to 57 min.", "r²SCAN+U single point, 2 runs (22 atoms, spin-polarised): 61 s (36 k-points) and 68 s (45 k-points) on 4 vCPUs (Intel Xeon).", "r²SCAN+U single point with band energies, 3 runs (9 k-points, spin-polarised, cell with vacuum): from 4.2 min (66 atoms, bands at 20 k-points) to 5.8 min (110 atoms, bands at 17 k-points) on 16 vCPUs (Intel Xeon), summing to 15 min.", "r²SCAN+U single point with band energies (22 atoms, 3×3×3 k-mesh, bands at 1 k-point, spin-polarised): 28 s on 4 vCPUs (Intel Xeon).", "HSE06 single point with band energies (22 atoms, 3×3×3 k-mesh, bands at 5 k-points, spin-polarised): 57 s on 16 vCPUs (AMD EPYC).", "HSE06 single point, 3 runs (4 k-points, spin-polarised, cell with vacuum): from 2.6 min to 4.0 min (both of those: 66 atoms) on 16 vCPUs (Intel Xeon), summing to 9.5 min.", "Together these used 28 vCPU-hours.", "These runs were for 5 cuts of its faces together."]}}